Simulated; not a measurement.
{"formula": "PaFe2B6", "space_group": "Immm", "property": "relaxed structure and formation energy", "method": {"name": "r²SCAN", "program": "dft", "known_error": "On compounds of Pa to Cm in our tests, with or without rVV10, it missed over 50 measured formation enthalpies by 0.07 to 0.08 eV per atom and 147 volumes by 2.2% on average. Its competing phases and elements may have used any of our builds. Put on one zero, their energies agreed within 0.13 meV per atom in nine of ten, but about one magnetic run in fifty ended in another state."}, "notes": ["A learned potential took the relaxation's first steps, and DFT finished it. No distortion of lower symmetry was looked for, except any that an order of spins or orbitals brings, so the crystal may be unstable against one.", "The values with spin–orbit coupling rest on a further run, with no atom moved and the spins started along c. All the others leave it out. With Pa to Cm we haven't tested the coupling's effect on the formation energy against measurement, and it can differ much between functionals and between programs.", "The hull is built from a list of measured and predicted phases of these elements, in the same method. Most of those were relaxed by a learned potential and then loosely by DFT, which in a few left the potential's cell as it was.", "In our tests the cohesive energies of 22 transition metals missed by 0.4 eV per atom on average, and a compound carries its elements' errors in proportion.", "In our tests the cohesive energies of Th to Cm missed by up to 1 eV per atom.", "The states at the Fermi level are averaged over about 0.1 eV.", "A label such as B1 counts that element's sites, in the structure's order.", "Our list of phases has no other structure of this formula, so none was compared.", "Few compounds of Pa have been made, so a missing competing phase is likelier than usual.", "r²SCAN puts the magnetic metals Cr, Fe and Co too low in energy beside many of their compounds, so one that has been made can seem unstable, most of all where that element is among its competing phases. In our tests, the formation energies of CoSb, Co₂P, Zr₂Co, HfCo₂, FeGe, FeSi and Cr₃Si lay about 0.1 to 0.2 eV per atom above measured ones, but those of Pt's alloys with Cr or Fe (CrPt₃, FePt, FePt₃ and Fe₃Pt) lay about as far below.", "Protactinium has no stable isotope, so this crystal is radioactive.", "DFT can miss strong correlation in the 5f bands of protactinium, so the real states at the Fermi level may be quite different.", "r²SCAN can give a metal moments that are too large, or that the real one lacks, and can choose the wrong order."], "structure": {"cell": {"a": 3.066, "b": 6.303, "c": 8.276}, "sites": [["Pa", "2a", 0, 0, 0], ["Fe", "4j", 0.5, 0, 0.3453], ["B", "4h", 0, 0.1442, 0.5], ["B", "8l", 0, 0.2401, 0.3049]], "relaxed_in": "r²SCAN", "before_relaxation": {"source": "a calculated one, made by putting other elements into a structure from the Materials Project or the Crystallography Open Database and relaxing it with the learned potential PET-OMat", "space_group": "Immm", "cell": {"a": 3.135, "b": 6.163, "c": 8.213}, "sites": [["Pa", "2a", 0, 0, 0], ["Fe", "4j", 0.5, 0, 0.347], ["B", "4h", 0, 0.1441, 0.5], ["B", "8l", 0, 0.2385, 0.3038]]}}, "values": {"formation_energy_eV_per_atom": -0.483, "energy_above_hull_meV_per_atom": 0, "cohesive_energy_eV_per_atom": 6.36, "band_gap_eV": 0.0, "states_at_fermi_level_per_eV_per_atom": 0.32, "unenhanced_sommerfeld_coefficient_mJ_per_K2_per_mol_of_atoms": 0.76, "density_g_per_cm3": 8.46, "volume_Å3_per_atom": 8.89, "magnetic_order": "ferromagnetic", "kind_of_order_is_decided_in_this_method": true, "net_moment_μB_per_formula_unit": 2.85, "formation_energy_with_spin_orbit_eV_per_atom": -0.482, "band_gap_with_spin_orbit_eV": 0.0, "states_at_fermi_level_with_spin_orbit_per_eV_per_atom": 0.33, "dimensions_of_bonding": 3, "is_polar": false, "nearest_neighbours_Å": {"B–B": 1.72, "Fe–B": 2.06, "Pa–B": 2.72}, "neighbours": {"Pa": "16 B (4 at 2.72, 8 at 2.76 and 4 at 2.94 Å), 2 Pa at 3.07 Å and 8 Fe (4 at 3.24 and 4 at 3.40 Å)", "Fe": "10 B (2 at 2.06, 4 at 2.18 and 4 at 2.19 Å), 1 Fe at 2.56 Å and 4 Pa (2 at 3.24 and 2 at 3.40 Å) [2 more Fe at 3.07 Å]", "B1": "3 B (2 at 1.72 and 1 at 1.82 Å), 4 Fe at 2.19 Å and 2 Pa at 2.72 Å", "B2": "3 B (1 at 1.72 and 2 at 1.79 Å), 3 Fe (1 at 2.06 and 2 at 2.18 Å) and 3 Pa (2 at 2.76 and 1 at 2.94 Å)"}, "lowest_mixture_of_other_formulas": [{"formula": "PaB4", "space_group": "P4/mbm", "share_of_atoms": 0.556, "formation_energy_eV_per_atom": -0.643, "structure_is_by_analogy": true}, {"formula": "FeB", "space_group": "Cmcm", "share_of_atoms": 0.444, "formation_energy_eV_per_atom": -0.265, "structure_is_from": "the Materials Project"}], "energy_above_that_mixture_meV_per_atom": -7}, "notes_on_the_results": {"notes": ["The formation energy is relative to tetragonal Pa, ferromagnetic bcc Fe and α-rhombohedral B.", "The relaxed crystal is itself among the listed phases, one built by analogy with a form of UFe₂B₆."]}, "run_times": {"relaxation_and_ground_state": ["The learned potential PET-OMat, first guess at the structure, which DFT may not use (9 atoms): 8 s on 4 vCPUs (AMD EPYC).", "r²SCAN single point, 9 runs: from 11 s (9 atoms, 640 k-points, light settings) to 35 s (9 atoms, 576 k-points, spin-polarised, light settings) on 4 vCPUs (Intel Xeon), summing to 3.0 min.", "r²SCAN single point, 14 runs (spin-polarised): from 7 s (18 atoms, 320 k-points, light settings) to 35 s (36 atoms, 192 k-points, light settings) on 16 vCPUs, summing to 4.3 min.", "r²SCAN relaxation, 8 runs: from 6 s (9 atoms, 576 k-points, 7 steps) to 63 s (18 atoms, 294 k-points, spin-polarised, 7 steps) on 16 vCPUs, summing to 3.3 min.", "r²SCAN single point (18 atoms, 320 k-points, spin-polarised, light settings): 29 s on 16 vCPUs (Intel Xeon).", "r²SCAN single point with band energies (9 atoms, 1,152 k-points, bands at 476 k-points, spin-polarised): 9 s on 16 vCPUs (AMD EPYC).", "r²SCAN single point with density of states (9 atoms, 375 k-points, 3,000-point k-mesh for the density of states, spin-polarised): 10 s on 16 vCPUs (Intel Xeon).", "r²SCAN+SOC single point with density of states (9 atoms, 375 k-points, 3,000-point k-mesh for the density of states): 19 s on 16 vCPUs (AMD EPYC).", "Together these used 2.5 vCPU-hours."]}}